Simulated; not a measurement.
{"formula": "Ba3SrNi2", "space_group": "C2/m", "property": "orbital make-up of the electronic states", "method": {"name": "r²SCAN+rVV10, with Löwdin's projections of the states", "program": "our DFT code", "known_error": "In our tests on 61 crystals, our DFT code and VASP agreed within 0.05 eV on a centre and 1 point on a share nine times in ten, but another choice of orbitals often changes a share by 10 to 60% of itself, and typically moves a centre by 0.1 eV, or by 0.3 for an early metal's d and 0.7 for a metal's p."}, "notes": ["Our DFT code projects the states on free atoms' orbitals, made orthogonal by Löwdin's method, and our own script averages over energy, so counts and shares are approximate.", "A shell's centre is the mean energy of the middle 80% of its filled states, over all its element's atoms, and its marks are the means around their 10% and 90% points. Its count includes its share of the bonds, so a formally empty shell has one too.", "Energies are from the Fermi level, and states are counted down to −12 eV, or −17 for Ba 5p. A shell may have gaps between its marks, so its centre is a mean and needn't be a level. Weight in a distant band can pull a mark far out, and the centre too.", "Densities of states are of both spins, and are converged to about 5%, except beside narrow peaks and in dips. Those at the Fermi level are averaged over about 0.1 eV, so beside a steep edge they take in its tail.", "The rest of the states lies in shells that aren't named, such as most elements' outer s, or in no orbital, as between the atoms. Most metals' empty p shells aren't projected on, so their neighbours' counts and shares take in part of that weight.", "The empty d shells of Ba and Sr are projected on for the shares, and not for the counts.", "The d shells of Ba and Sr are wide enough to take in part of the neighbours' states, so their weight at the Fermi level can be too high.", "These states are calculated without spin–orbit coupling, which would split Ba 5p.", "The remaining notes are on the crystal's structure and ground state.", "r²SCAN+rVV10 can give a metal moments that are too large, or that the real one lacks, and can choose the wrong order."], "values": {"filled_shells": {"Ba 5p": {"electrons_per_atom": 6.0, "centre_eV": -14.29, "lower_mark_eV": -14.5, "upper_mark_eV": -14.1}, "Ni 3d": {"electrons_per_atom": 9.1, "centre_eV": -1.72, "lower_mark_eV": -2.6, "upper_mark_eV": -0.8}}, "states_at_the_fermi_level_per_eV_per_atom": 0.66, "mean_states_per_eV_per_atom_in_ranges_from_the_fermi_level": {"−1.5 to 0 eV": 1.3, "−0.3 to 0 eV": 0.79, "0 to 0.3 eV": 0.92, "0 to 1.5 eV": 1.25}, "shares_at_the_fermi_level_percent": {"Ba 5d": 48, "Ni 3d": 21, "Sr 4d": 11, "the rest": 20}, "states_at_the_fermi_level_per_eV_per_atom_of_its_element": {"Ba 5d": 0.63, "Sr 4d": 0.44, "Ni 3d": 0.41}}, "structure": {"cell": {"a": 19.495, "b": 4.276, "c": 14.713, "beta": 125.45}, "sites": [["Ba", "4i", 0.0937, 0, 0.4537], ["Ba", "4i", 0.0906, 0, 0.9551], ["Ba", "4i", 0.3362, 0, 0.2274], ["Sr", "4i", 0.3368, 0, 0.7233], ["Ni", "4i", 0.2542, 0, 0.4758], ["Ni", "4i", 0.2571, 0, 0.9796]], "relaxed_in": "r²SCAN+rVV10", "starting_structure": "a calculated one from the Alexandria database"}, "ground_state": {"method": "r²SCAN+rVV10", "program": "our DFT code", "energy_above_hull_meV_per_atom": 49, "magnetic_order": "ferrimagnetic"}, "notes_on_the_results": {"notes": ["Within 1.5 eV of the Fermi level the density of states, per eV and atom and averaged over about 0.1 eV, is highest (2.18) at the lower end of that range. Within 1.5 eV of the Fermi level it is lowest (0.65) at −0.05 eV.", "The remaining notes are on the crystal's structure and ground state.", "Its opposed Ni moments are equal, as in an antiferromagnet, and it counts as ferrimagnetic only because no symmetry relates their sites."]}, "run_times": {"this_property": ["Our DFT code, r²SCAN+rVV10 single point with density of states, with its SCF unconverged, 2 runs (12 atoms, 9×9×9 k-mesh, 16×16×16 k-mesh for the density of states, spin-polarised): 14 to 16 min each on 16 vCPUs (AMD EPYC).", "Our DFT code, r²SCAN+rVV10 single point with density of states, 2 runs (12 atoms, 9×9×9 k-mesh, 16×16×16 k-mesh for the density of states, spin-polarised): 15 to 32 min each on 32 vCPUs.", "Together these used 33 vCPU-hours.", "Of these, the runs added for the analysis of the shells (methods run: r²SCAN+rVV10) used 12 vCPU-hours.", "Of these, the runs added for the analysis of the Fermi level (methods run: r²SCAN+rVV10) used 21 vCPU-hours.", "A calculation may also rest on runs that weren't added for it."]}}